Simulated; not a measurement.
{"formula": "CuCl", "space_group": "F-43m", "property": "the gap's shift by zero-point motion and by warming, and its slope", "method": {"name": "the gap with temperature, starting from the crystal as relaxed in r²SCAN", "program": "VASP 6.6.1; our DFT code; the learned potential PET-OMAD", "settings": {"functional": "r2SCAN"}, "run_in": "r²SCAN", "in_general": "Second-order perturbation theory (Allen, Heine and Cardona, non-adiabatic) shifts the ground state's band edges by PBEsol's or r²SCAN's harmonic phonons, corrected for long polar waves. Thermal expansion comes from a learned potential, which relaxes the crystal itself, and its effect from the ground state's method. Anharmonicity, spin–orbit coupling and excitons are omitted. PBE's zero-point shifts mostly lie within 25% of measured ones (Miglio and others, 2020), and slopes are usually too gentle. A run that names no functional takes r²SCAN where the tool allows that for the crystal, and otherwise PBEsol. In our tests on 15 crystals, r²SCAN's zero-point shifts were 40% over measured ones at the median. PBEsol's shifts are ABINIT's or Quantum ESPRESSO 7.5's, with our own pseudopotentials. r²SCAN's are VASP's, from displaced supercells. Our scripts join the sums and work out α, the expansion, supercells' force constants and, outside ABINIT, the longest waves."}, "caution": "Some of these results are doubtful; see the notes after them.", "values": {"zero-point_shift_of_the_gap_with_r²SCAN's_phonons_in_meV": null, "shift_of_the_gap_at_300_K_from_the_static_crystal's_with_r²SCAN's_phonons_in_meV": null, "change_of_the_gap_with_temperature_near_300_K_with_r²SCAN's_phonons_in_meV/K": null, "change_of_the_gap_with_temperature_near_300_K_at_a_fixed_lattice_with_r²SCAN's_phonons_in_meV/K": null, "zero-point_shift_of_the_gap_at_a_fixed_lattice_with_r²SCAN's_phonons_in_meV": null, "shift_of_the_gap_at_300_K_at_a_fixed_lattice_with_r²SCAN's_phonons_in_meV": null, "band_gap_at_300_K_with_r²SCAN's_phonons_in_eV": null, "Fröhlich_coupling_α_of_the_more_strongly_coupled_carrier_with_r²SCAN's_phonons": null}, "structure": {"cell": {"a": 5.357}, "sites": [["Cu", "4a", 0, 0, 0], ["Cl", "4c", 0.25, 0.25, 0.25]], "relaxed_in": "r²SCAN", "starting_structure": "a measured one from the Crystallography Open Database"}, "notes_on_the_results": {"notes": ["The gap with temperature, by the non-adiabatic theory of Allen, Heine and Cardona in VASP, with r²SCAN's electrons and harmonic phonons in the ground state's own cell: not settled. With harmonic phonons, Cu would move by over 0.25 Å along each axis at 300 K, which is too far for this theory. What was calculated follows, but may be far off, and counts as no value. Between the ground state's band edges this calculation has a gap of 0.94 eV.", "At a fixed lattice, zero-point motion moves the valence edge (at Γ) by +47 meV and the conduction edge (at Γ) by −19, and so the gap by −66. At 300 K these are −34, +70 and +104 meV.", "For comparison, the long-range field of polar phonons alone would bind a hole by 61 meV (α = 2.6, with ⟨√m⟩² = 1.7 electron masses), and an electron by 25 meV (α = 1.1, with ⟨√m⟩² = 0.27 electron masses). That is Fröhlich's αħω, with ε∞ = 4.5, ε₀ = 7.3 and a mean polar phonon of 23 meV. The Born charges and ε∞ are by perturbation theory in our DFT code, with r²SCAN.", "The phonons' mean energy is 17 meV. The atoms' root mean square displacements along one axis at 0 and 300 K are, in pm: Cl 6.3 and 19.0; Cu 7.5 and 26.9.", "The thermal expansion is left out, since in the learned potential PET-OMAD, which relaxes the structure in place of DFT, some modes change so steeply with strain that the approximation fails by 300 K, as it does near a soft mode or in a very anharmonic crystal. Taken at face value it gives a mean linear coefficient of 5.2 × 10⁻⁶/K.", "Without the expansion there are no totals. At a fixed lattice, the gap changes by +0.527 meV/K near 300 K. None of these shifts is settled.", "The phonons were calculated in one supercell, of 128 atoms and with one wave vector for its electrons, and interpolated to a mesh of 30×30×30, with a correction for longer polar waves. Halving that mesh moves the shifts at 0 and 300 K by 12 and 30 meV, and the slope by 0.17 meV/K, so they are rough. The sum's broadening, of 20 meV, makes the polar phonons' part of the slope a tenth or two too steep. The interpolation has the atoms' dipoles but not their quadrupoles, which overstates the piezoelectric coupling to sound, and can steepen the gap's fall by a few hundredths of a meV/K. Cl and Cu move so far that anharmonicity, which is left out, probably matters at 300 K. In CuCl and CuBr, Cu's part of the zero-point shift is measured to oppose the halogen's, so a small shift needn't mean that isotopes hardly move the gap. CuI's measured gap falls by 0.55 meV for each unit that Cu's mass gains (Cardona, arXiv:cond-mat/0108160).", "In a first supercell, of 54 atoms, a phonon branch came out imaginary or nearly so between the calculated wave vectors, so the run was repeated in one of 128 atoms, whose result this is. The first supercell's shifts at a fixed lattice, at 0 and 300 K, were −57 and +408 meV, with a slope of +1.530 meV/K."]}, "run_times": {"this_calculation": ["Our DFT code, r²SCAN single point (2 atoms, 8×8×8 k-mesh): 2 s on 4 vCPUs (Intel Xeon).", "Our DFT code, r²SCAN DFPT permittivity and Born charges with their ground state (2 atoms, 8×8×8 k-mesh, 8×8×8 k-mesh for the field's response in a reduced basis): 19 s on 4 vCPUs (Intel Xeon).", "The learned potential PET-OMAD, relaxation, and quasi-harmonic phonons in supercells (2-atom unit cell): 26 s on 4 vCPUs (AMD EPYC)."]}}